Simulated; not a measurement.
{"formula": "CaZnGeO4", "space_group": "Cmcm", "property": "band gap", "method": {"name": "HSE06, without phonons or spin–orbit coupling, but for the values that name the coupling", "program": "dft"}, "values": {"band_gap_eV": 4.23, "gap_type": "direct", "valence_top_at": "Γ", "conduction_bottom_at": "Γ", "least_direct_gap_eV": 4.23, "band_gap_with_spin_orbit_eV": 4.23}, "structure": {"cell": {"a": 6.075, "b": 9.252, "c": 6.37}, "sites": [["Ca", "4a", 0, 0, 0], ["Zn", "4c", 0, 0.3435, 0.25], ["Ge", "4c", 0, 0.6414, 0.25], ["O", "8f", 0, 0.2516, 0.5232], ["O", "8g", 0.2205, 0.5146, 0.25]], "relaxed_in": "r²SCAN", "starting_structure": "a calculated one from the Alexandria database"}, "ground_state": {"method": "r²SCAN", "program": "dft", "energy_above_hull_meV_per_atom": 36, "band_gap_eV": 3.03, "magnetic_order": "none"}, "notes_on_the_results": {"notes": ["Spin–orbit coupling doesn't change the gap in r²SCAN on this structure, and so is taken not to change HSE06's."], "on_the_method": {"known_error": "In our tests on crystals other than halides to which it gave 4 to 6 eV, HSE06 missed 14 measured band gaps by 0.4 eV on average, nearly always too narrow, and 28 edges of absorption by as much, either way."}}, "run_times": {"this_property": ["HSE06 single point with band energies (14 atoms, 36 k-points, bands at 3 k-points): 17 s on 16 vCPUs (AMD EPYC).", "r²SCAN+SOC single point with band energies (14 atoms, 48 k-points, with a search for the band edges over many further k-points): 15 s on 16 vCPUs (AMD EPYC).", "Together these used 8.5 vCPU-minutes.", "Of these, the runs added for a study of the band edges with spin–orbit coupling (methods run: r²SCAN+SOC) used 4.0 vCPU-minutes.", "A calculation may also rest on runs that weren't added for it."]}}